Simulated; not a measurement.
{"formula": "Y3Mg3Rh2Ir", "space_group": "P-62m", "property": "electric field gradients and quadrupole couplings", "method": {"name": "r²SCAN", "program": "dft", "known_error": "These runs use's own PAW data, which differ from the ground state's."}, "notes": ["The gradients are for atoms at rest. Vzz is the tensor's principal value of largest size. A coupling is the size of eQVzz/h, for the isotope's tabulated quadrupole moment Q (Stone, IAEA, INDC(NDS)-0833, 2021).", "Spin–orbit coupling is left out, which can move the gradients at and beside Ir. In our tests it moved some heavy elements' by next to nothing, and Bi's in Bi₂Se₃ by over half."], "caution": "Some of these results are doubtful; see the notes after them.", "values": {"sites": {"Y": {"Vzz_1e21_V_per_m2": -1.03, "asymmetry": 0.32}, "Mg": {"Vzz_1e21_V_per_m2": 0.8, "asymmetry": 0.8, "isotope": "25Mg", "quadrupole_coupling_size_MHz": 3.86, "highest_NQR_line_MHz": 1.06}, "Rh": {"Vzz_1e21_V_per_m2": 6.08, "asymmetry": 0.0}, "Ir": {"Vzz_1e21_V_per_m2": 3.74, "asymmetry": 0.0, "Vzz_axis": "along c", "isotope": "191Ir", "quadrupole_coupling_size_MHz": 73.9, "highest_NQR_line_MHz": 36.9}}}, "structure": {"cell": {"a": 7.248, "c": 4.066}, "sites": [["Y", "3f", 0.409, 0, 0], ["Mg", "3g", 0.7571, 0, 0.5], ["Rh", "2d", "1/3", "2/3", 0.5], ["Ir", "1a", 0, 0, 0]], "relaxed_in": "r²SCAN", "starting_structure": "a calculated one from the Open Quantum Materials Database"}, "ground_state": {"method": "r²SCAN", "program": "dft", "energy_above_hull_meV_per_atom": 13, "magnetic_order": "none"}, "notes_on_the_results": {"notes": ["At Ir, a coarser mesh of k-points changes the gradient by 9%.", "By Löwdin's projections in the DFT code, Ir's d orbitals hold 8.62 electrons, and dxy + dx²−y² − (dxz + dyz)/2 − dz² is −0.09, with z along the axis of Vzz. These counts move charge from anions to cations, so they compare only between sites with like neighbours, and to about 0.03 electron. A positive imbalance makes Vzz more positive, but uneven p orbitals, which aren't counted, often outweigh it.", "The gradient at Ir is less sure than the known error says.", "At Y, Mg and Rh, a coarser mesh of k-points may change the gradient by up to a quarter, or by 0.04 × 10²¹ V/m² where it is small.", "Where the asymmetry is near 1, Vzz's sign and axis say little."]}, "run_times": {"this_property": ["r²SCAN single point with electric field gradients (9 atoms, 2,880 k-points): 2.3 min on 4 vCPUs (Intel Xeon).", "r²SCAN single point with electric field gradients on a coarser k-mesh as a check (9 atoms, 1,296 k-points): 36 s on 4 vCPUs (Intel Xeon).", "r²SCAN single point (9 atoms, 588 k-points): 31 s on 4 vCPUs (AMD EPYC).", "Together these used 14 vCPU-minutes."]}}